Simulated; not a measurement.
{"formula": "Ba2PdSi", "space_group": "Amm2", "property": "optical response and colour of a metal", "method": {"name": "r²SCAN", "program": "dft", "known_error": "In our tests on 21 metals, its reflectance near 633 nm missed the measured one by 4 percentage points in the median, but by 19 to 28 in copper, TiN and AuAl₂, and in an earlier test by 38 in VN."}, "notes": ["The spectrum is that of independent particles, without local fields or spin–orbit coupling. The free electrons' damping isn't calculated, but taken as 0.1 eV. The transitions between bands are smeared by 0.1 eV, and their lifetimes, which would smooth peaks and dips, are left out.", "A reflectance is a flat surface's at normal incidence, and the colour is that of its mirror reflection in daylight. They and ε are means over polarisations. The film is free-standing and has that mean ε, and the sunlight is AM1.5G. The sphere is far smaller than the wavelength, and a value for a range is a mean over photon energy. The dip is the lowest clear local minimum from 390 to 750 nm, and its place is only rough.", "The lowest plasmon is taken as the first energy at which ε₁ rises through zero with an ε₂ under 2, or under 5 if that zero is sharp. The strongest peak of energy loss can lie far higher. Over 8 eV ε₁ often grazes zero, so the plasmon can be many eV wide, and another zero could have counted. Its energy hasn't been tested against measurement."], "caution": "The crystal's structure or ground state is in some doubt; see the notes after the results.", "values": {"unscreened_plasma_energy_of_free_electrons_eV": 2.02, "least_unscreened_plasma_energy_over_polarisations_eV": 1.13, "polarisation_of_plasmon_and_onset": "along a", "lowest_plasmon_eV": 8.45, "interband_onset_eV": null, "reflectance_percent": {"450 nm": 39, "550 nm": 44, "633 nm": 41, "650 nm": 40}, "permittivity_at_633_nm": {"ε1": 7.6, "ε2": 12}, "dip_in_reflectance": {"wavelength_nm": 670, "reflectance_percent": 39}, "interband_ε2": {"0.5 eV": 23, "0.75 eV": 20, "1 eV": 17, "1.25 eV": 13, "1.5 eV": 12, "2 eV": 13, "3 eV": 12, "5 eV": 4.9}, "colour_CIELAB": {"L*": 72, "a*": -3, "b*": 4, "C*": 5}, "sunlight_absorbed_by_an_opaque_piece_percent": 56, "daylight_through_a_10_nm_film_percent": 33, "width_of_hyperbolic_range_eV": 0.0, "absorption_of_a_small_sphere_in_water_um2_per_um3": {"400 to 700 nm": 18, "700 to 1350 nm": 6.5}, "mean_interband_ε2_from_800_to_2500_nm": 17}, "structure": {"cell": {"a": 4.602, "b": 5.122, "c": 10.825}, "sites": [["Ba", "2a", 0, 0, 0], ["Ba", "2b", 0.5, 0, 0.299], ["Pd", "2a", 0, 0, 0.6872], ["Si", "2b", 0.5, 0, 0.6127]], "relaxed_in": "r²SCAN", "starting_structure": "a calculated one from the Open Quantum Materials Database"}, "ground_state": {"method": "r²SCAN", "program": "dft", "energy_above_hull_meV_per_atom": 48, "magnetic_order": "none"}, "notes_on_the_results": {"notes": ["The free electrons' plasma energy is 2.02 eV (2.8 along a, 1.8 along b and 1.1 along c). The plasmon is given for light polarised along a, where the crystal conducts best. That polarisation's ε₁ first rises through zero at 0.69 eV, but with an ε₂ of 38 that is too damped to count as a plasmon. The lowest zero that is sharp, or has little loss, is the plasmon at 8.45 eV. By axis, the lowest plasmons are: none under 8 eV (a zero at 0.69 eV is too damped) along a, none under 8 eV (a zero at 0.42 eV is too damped) along b and 7.57 eV (a zero at 0.17 eV is too damped) along c.", "Up to 8 eV, the mean ε₂ of the transitions between bands has a local peak of 14 at 2.2 eV. For light polarised along a, the ε₂ of the transitions between bands is already over 1 at 0.3 eV, the lowest energy that is looked at, so no onset is given. A clear window, in which it stays under 1 just above the plasmon, is looked for only where the plasmon lies under 5 eV.", "At 633 nm, depending on the polarisation, it reflects 40% along a, 40% along b and 43% along c, a contrast of 3 points.", "The absorption of a small sphere of it in water has no strong, clear peak between 0.5 and 5 eV, but rises to 94 μm² per μm³ by 5 eV. The sphere's plasmon needs ε₁ near −3.5 and a small ε₂.", "From 0.79 eV to 1.83 eV, ε₁ is negative for one polarisation and positive for another, and that is the widest of several such stretches. But to count as hyperbolic it has to be larger in size than ε₂ in both, and no such range is 0.05 eV wide. Within that stretch it comes nearest at 1.36 eV, where ε is −10 + 16i along a, 9.7 + 10i along b and 14 + 10i along c.", "The remaining notes are on the crystal's structure and ground state.", "Another structure of this formula, one from Alexandria in space group R3m, lies 23 meV per atom below the crystal."]}, "run_times": {"this_property": ["r²SCAN single point with independent-particle optics (4 atoms, 504 k-points, 252-point k-mesh for the optics, 72 bands, k·p interpolation between the k-points): 86 s on 4 vCPUs (Intel Xeon)."]}}